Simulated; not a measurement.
{"formula": "Sr6IrPt", "space_group": "Amm2", "property": "electric field gradients and quadrupole couplings", "method": {"name": "r²SCAN+rVV10", "program": "dft", "known_error": "These runs use's own PAW data, which differ from the ground state's."}, "notes": ["The gradients are for atoms at rest. Vzz is the tensor's principal value of largest size. A coupling is the size of eQVzz/h, for the isotope's tabulated quadrupole moment Q (Stone, IAEA, INDC(NDS)-0833, 2021). A site's number counts its element's sites in the structure's order.", "Spin–orbit coupling is left out, which can move the gradients at and beside Ir and Pt. In our tests it moved some heavy elements' by next to nothing, and Bi's in Bi₂Se₃ by over half.", "We haven't compared a gradient at Pt with measurement, so the known error doesn't cover it."], "caution": "Some of these results are doubtful; see the notes after them.", "structure": {"cell": {"a": 9.85, "b": 4.283, "c": 13.872}, "sites": [["Sr", "2a", 0, 0, 0], ["Sr", "2b", 0.5, 0, 0.1717], ["Sr", "4c", 0.1753, 0, 0.7416], ["Sr", "4c", 0.3154, 0, 0.4346], ["Ir", "2a", 0, 0, 0.3484], ["Pt", "2b", 0.5, 0, 0.828]], "relaxed_in": "r²SCAN+rVV10", "starting_structure": "a calculated one from the Open Quantum Materials Database"}, "values": {"sites": {"Sr1": {"Vzz_1e21_V_per_m2": 5.22, "asymmetry": 0.23, "isotope": "87Sr", "quadrupole_coupling_size_MHz": 38.5, "highest_NQR_line_MHz": 6.39}, "Sr2": {"Vzz_1e21_V_per_m2": 4.79, "asymmetry": 0.16, "isotope": "87Sr", "quadrupole_coupling_size_MHz": 35.3, "highest_NQR_line_MHz": 5.87}, "Sr3": {"Vzz_1e21_V_per_m2": 3.63, "asymmetry": 0.13, "isotope": "87Sr", "quadrupole_coupling_size_MHz": 26.8, "highest_NQR_line_MHz": 4.45}, "Sr4": {"Vzz_1e21_V_per_m2": 2.72, "asymmetry": 0.07, "isotope": "87Sr", "quadrupole_coupling_size_MHz": 20.1, "highest_NQR_line_MHz": 3.35}, "Ir": {"Vzz_1e21_V_per_m2": -5.18, "asymmetry": 0.72, "Vzz_axis": "along a", "isotope": "191Ir", "quadrupole_coupling_size_MHz": 102, "highest_NQR_line_MHz": 55.4}, "Pt": {"Vzz_1e21_V_per_m2": 10.4, "asymmetry": 0.96}}}, "ground_state": {"method": "r²SCAN+rVV10", "program": "dft", "energy_above_hull_meV_per_atom": 29, "magnetic_order": null}, "notes_on_the_results": {"notes": ["By Löwdin's projections in the DFT code, Ir's d orbitals hold 8.35 electrons, and dxy + dx²−y² − (dxz + dyz)/2 − dz² is +0.02, with z along the axis of Vzz. These counts move charge from anions to cations, so they compare only between sites with like neighbours, and to about 0.03 electron. A positive imbalance makes Vzz more positive, but uneven p orbitals, which aren't counted, often outweigh it.", "The gradient at Pt is what is left of large parts that cancel.", "The gradient at Ir is less sure than the known error says.", "At Sr1, Sr2, Sr3, Sr4 and Pt, a coarser mesh of k-points may change the gradient by up to a quarter, or by 0.04 × 10²¹ V/m² where it is small.", "Where the asymmetry is near 1, Vzz's sign and axis say little."]}, "run_times": {"this_property": ["r²SCAN+rVV10 single point with electric field gradients (8 atoms, 1,500 k-points): 2.6 min on 4 vCPUs (Intel Xeon).", "r²SCAN+rVV10 single point with electric field gradients on a coarser k-mesh as a check (8 atoms, 750 k-points): 36 s on 4 vCPUs (AMD EPYC).", "r²SCAN+rVV10 single point (8 atoms, 324 k-points): 13 s on 16 vCPUs (AMD EPYC).", "Together these used 16 vCPU-minutes."]}}